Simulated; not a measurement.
{"material": "amorphous Si₈₀P₂₀ oxide", "family": "silicate glasses and oxynitrides", "design": {"base": "Si", "second": "P", "second_percent": 20, "third": null, "third_percent": 0, "fourth": null, "fourth_percent": 0, "nitrogen": 0}, "nominal_atomic_percent": {"O": 67.74, "P": 6.45, "Si": 25.81}, "method": "One cell of this glass, which learned potentials quenched from the melt and DFT then relaxed. One cell's values scatter about the glass's. Springs kept the hot anions from pairing. So fast a quench leaves more disorder than a real glass has, and the composition may really crystallise or unmix. VASP then calculated the cells in r²SCAN+rVV10 at one k-point, without spin. A cell counts as relaxed if no force is over 0.15 eV/Å. A learned potential proposes how the ions follow a strain or a field, and directions in which it slides are pinned. That can leave one cell's modulus a fifth too high. The moduli are Voigt's averages, an upper bound. Neighbours are counted within 1.32 times the cation's usual distance to its three nearest anions, and their means are over the cations. The mean bond length averages each kind of bond's median. The formation energy is from the elements' crystals and molecules, whose runs had their own cutoff and k-meshes, with no correction. The electrons' responses are plain r²SCAN's. The spectrum is of independent electrons on a finer mesh, with the empty bands raised by HSE06's shift. Tauc's line is fitted where α is 30,000 to 200,000 per cm, and no gap is given where it ends well below the cells' lowest transitions. The index is at 633 nm, from ε∞ in a finite field, with that spectrum's dispersion.", "check_against_measurements": {"summary": "Against measurements on dense films and bulk glasses of oxides and oxynitrides, this method's mean error, and its root-mean-square error in a change, were: density 1% low and 5% (45 cases); Young's modulus 18% low and 21% (29 cases); index 1% high and 3% (34 cases); dielectric constant κ 3% low and 37% (76 cases); Tauc gap 13% low and 23% (31 cases, and 1 with no value). Over amorphous materials of all sorts, they were 1% high and 2% for 50 bond lengths, and 1% high and 13% for 53 coordination numbers. No formation energy or thermal conductivity was compared.", "properties": {"density": {"bar": "met", "least_change_taken_as_resolved": "12%"}, "Young's modulus": {"bar": "missed, with an error in a change of 21% (23% among films), against a bar of 11% and 64% for predicting no change", "least_change_taken_as_resolved": "26%"}, "refractive index": {"bar": "missed, with an error in a change of 4.1% among films, against a bar of 3.5% and 19% for predicting no change", "least_change_taken_as_resolved": "7%"}, "dielectric constant κ": {"bar": "missed, with an error in a change of 37% (45% among films), against a bar of 15% and 90% for predicting no change", "least_change_taken_as_resolved": "57%"}, "Tauc gap": {"bar": "missed, with an error in a change of 23%, against a bar of 9% and 39% for predicting no change", "least_change_taken_as_resolved": "26%"}, "mean bond length": {"bar": "missed, with an error in a change of 2.7% among films, against a bar of 2% and 22% for predicting no change", "least_change_taken_as_resolved": "4%"}, "mean coordination number": {"bar": "missed, with an error in a change of 13% (15% among films), against a bar of 10% and 69% for predicting no change", "least_change_taken_as_resolved": "17%"}}}, "atoms_in_the_cell": {"O": 70, "P": 8, "Si": 25}, "density_g_per_cm3": 2.352, "youngs_modulus_gpa": 64.884, "mean_coordination": 4.03, "mean_bond_length_angstrom": 1.598, "formation_energy_ev_per_atom": -2.786, "bulk_modulus_gpa": 35.562, "shear_modulus_gpa": 27.128, "failures": [], "structure_from_the_learned_potential": {"cubic_cell_side_angstrom": 11.392, "positions_angstrom": {"O": [[6.516, 10.421, 8.074], [8.433, 0.396, 9.442], [7.626, 8.522, 3.66], [0.952, 9.108, 4.875], [5.631, 3.363, 7.297], [11.191, 7.069, 0.812], [1.371, 0.384, 1.375], [0.112, 0.233, 4.551], [9.982, 2.035, 3.743], [8.949, 11.276, 4.507], [3.679, 2.641, 10.149], [5.186, 8.132, 4.353], [8.975, 9.582, 8.086], [0.411, 0.239, 9.564], [4.362, 5.035, 8.949], [8.669, 6.196, 7.229], [11.082, 10.154, 0.148], [7.737, 2.678, 8.271], [10.187, 8.633, 3.38], [11.065, 5.533, 5.896], [6.266, 5.912, 3.682], [11.155, 10.402, 6.852], [1.97, 2.907, 0.684], [4.201, 3.605, 4.116], [3.734, 6.177, 3.986], [10.835, 4.413, 3.522], [6.515, 10.368, 5.006], [10.415, 11.332, 2.376], [2.071, 9.833, 10.563], [3.266, 2.054, 6.192], [5.452, 0.97, 9.121], [6.802, 1.33, 6.396], [5.8, 2.454, 2.42], [7.774, 3.623, 5.897], [0.682, 6.813, 3.708], [11.338, 9.077, 9.104], [8.855, 7.452, 10.817], [3.142, 0.433, 8.247], [7.656, 3.391, 1.253], [10.24, 3.049, 1.493], [10.254, 2.004, 8.385], [9.174, 6.693, 4.708], [4.082, 6.519, 10.938], [8.784, 6.817, 2.019], [3.749, 4.985, 6.357], [1.113, 1.52, 7.316], [9.388, 5.109, 0.141], [10.523, 7.897, 6.803], [6.021, 5.951, 7.181], [7.08, 8.124, 6.287], [1.798, 4.61, 4.638], [0.996, 9.363, 2.351], [2.35, 4.9, 10.38], [4.729, 11.11, 6.628], [6.434, 7.541, 11.37], [4.787, 7.232, 2.043], [3.991, 0.221, 11.182], [5.135, 1.054, 4.382], [7.554, 9.499, 10.298], [0.855, 2.47, 2.897], [4.279, 9.055, 0.317], [9.036, 2.668, 10.572], [1.049, 2.783, 9.636], [2.184, 11.143, 6.006], [2.658, 6.945, 8.866], [7.136, 7.44, 8.957], [4.38, 9.859, 9.227], [5.346, 4.418, 0.824], [3.309, 1.637, 2.62], [5.949, 2.081, 11.389]], "P": [[7.047, 2.808, 6.859], [10.83, 3.024, 2.899], [6.104, 3.203, 1.099], [3.301, 5.947, 9.702], [5.106, 6.785, 3.518], [2.569, 1.001, 6.936], [7.51, 7.963, 10.36], [10.124, 0.398, 3.844]], "Si": [[4.57, 2.203, 3.456], [7.848, 10.393, 8.905], [0.285, 10.585, 1.569], [1.944, 1.801, 1.834], [0.381, 1.613, 8.749], [3.649, 10.1, 10.64], [2.273, 3.29, 10.54], [10.501, 9.21, 7.728], [4.855, 7.576, 0.475], [6.616, 8.791, 4.875], [5.812, 0.281, 5.597], [0.55, 10.138, 10.158], [9.043, 3.609, 0.459], [0.761, 10.525, 5.602], [8.854, 1.92, 9.16], [4.924, 11.058, 8.247], [0.428, 5.413, 4.472], [9.727, 6.637, 0.675], [4.738, 1.476, 10.453], [4.922, 4.823, 7.432], [8.917, 7.619, 3.404], [9.84, 6.572, 6.174], [3.392, 4.789, 4.807], [7.243, 6.941, 7.366], [0.382, 8.404, 3.516]]}}, "structure_relaxed_by_dft": {"cubic_cell_side_angstrom": 11.348, "positions_angstrom": {"O": [[6.495, 10.36, 8.055], [8.387, 0.408, 9.418], [7.584, 8.462, 3.631], [0.995, 8.988, 4.809], [5.588, 3.376, 7.32], [11.153, 7.196, 0.929], [1.365, 0.377, 1.372], [0.184, 0.168, 4.494], [9.957, 1.96, 3.81], [8.997, 11.128, 4.591], [3.636, 2.662, 10.059], [5.164, 8.098, 4.382], [8.972, 9.557, 8.061], [0.441, 0.238, 9.492], [4.332, 5.082, 8.948], [8.618, 6.121, 7.231], [11.003, 10.15, 0.124], [7.706, 2.698, 8.237], [10.143, 8.567, 3.379], [11.017, 5.451, 5.894], [6.233, 5.883, 3.71], [11.165, 10.307, 6.793], [1.9, 2.898, 0.637], [4.234, 3.61, 4.116], [3.706, 6.16, 3.999], [10.746, 4.349, 3.527], [6.527, 10.343, 4.971], [10.351, 11.264, 2.382], [2.065, 9.8, 10.563], [3.279, 2.013, 6.118], [5.437, 0.98, 9.069], [6.75, 1.355, 6.383], [5.839, 2.506, 2.389], [7.688, 3.652, 5.87], [0.66, 6.714, 3.666], [11.322, 9.021, 9.066], [8.819, 7.372, 10.794], [3.146, 0.425, 8.185], [7.55, 3.622, 1.098], [10.075, 2.951, 1.555], [10.205, 1.966, 8.298], [9.125, 6.626, 4.706], [4.021, 6.561, 10.92], [8.744, 6.731, 2.02], [3.68, 4.953, 6.364], [1.127, 1.491, 7.233], [9.573, 5.082, 0.163], [10.473, 7.818, 6.79], [5.952, 5.969, 7.142], [7.101, 8.104, 6.274], [1.783, 4.531, 4.598], [0.995, 9.32, 2.314], [2.314, 4.923, 10.347], [4.732, 11.044, 6.583], [6.406, 7.512, 11.338], [4.783, 7.215, 2.074], [3.971, 0.268, 11.137], [5.144, 1.049, 4.316], [7.565, 9.448, 10.274], [0.819, 2.444, 2.862], [4.295, 9.071, 0.368], [9.037, 2.676, 10.52], [1.027, 2.808, 9.523], [2.224, 11.048, 5.96], [2.615, 6.972, 8.847], [7.115, 7.399, 8.942], [4.359, 9.826, 9.212], [5.14, 4.423, 0.858], [3.32, 1.705, 2.556], [5.906, 2.162, 11.311]], "P": [[6.99, 2.829, 6.843], [10.742, 2.959, 2.922], [6.025, 3.283, 1.062], [3.258, 5.98, 9.687], [5.079, 6.758, 3.546], [2.576, 0.966, 6.864], [7.493, 7.916, 10.34], [10.117, 0.328, 3.87]], "Si": [[4.591, 2.226, 3.414], [7.834, 10.35, 8.876], [0.267, 10.54, 1.554], [1.928, 1.807, 1.802], [0.383, 1.604, 8.662], [3.641, 10.086, 10.631], [2.23, 3.308, 10.461], [10.485, 9.147, 7.688], [4.834, 7.574, 0.512], [6.608, 8.763, 4.866], [5.803, 0.29, 5.555], [0.553, 10.099, 10.115], [9.025, 3.632, 0.442], [0.816, 10.4, 5.542], [8.822, 1.924, 9.11], [4.906, 11.01, 8.209], [0.411, 5.338, 4.461], [9.741, 6.633, 0.709], [4.709, 1.515, 10.383], [4.868, 4.834, 7.427], [8.876, 7.549, 3.4], [9.791, 6.491, 6.17], [3.368, 4.757, 4.8], [7.211, 6.908, 7.346], [0.384, 8.306, 3.437]]}}, "run_times": ["melt and quench on the learned potential PET-MAD-S 1.6, 4 runs (96 to 103 atoms): 3,487 to 7,822 s each on 4 vCPUs (AMD EPYC, Intel Xeon).", "r²SCAN+rVV10 relaxation in VASP, 6 runs (96 to 103 atoms): 366 to 611 s each on 16 vCPUs (AMD EPYC, Intel Xeon).", "r²SCAN response to a field in VASP, 4 runs (96 to 99 atoms): 1,470 to 1,872 s each on 16 vCPUs (AMD EPYC).", "r²SCAN response to a field in VASP (again, by damped steps, as the Born charges had missed their sum rule), 2 runs (96 to 99 atoms): 2,274 to 2,673 s each on 16 vCPUs (AMD EPYC).", "r²SCAN+rVV10 force constants in VASP, 4 runs (96 to 99 atoms): 556 to 761 s each on 16 vCPUs (AMD EPYC, Intel Xeon).", "r²SCAN+rVV10 elastic constants in VASP, 6 runs (96 to 103 atoms): 757 to 1,078 s each on 16 vCPUs (AMD EPYC, Intel Xeon).", "HSE06 levels in VASP, 4 runs (96 to 99 atoms): 127 to 220 s each on 16 vCPUs (AMD EPYC, Intel Xeon).", "r²SCAN optical spectrum in VASP, 4 runs (96 to 99 atoms): 426 to 632 s each on 16 vCPUs (AMD EPYC, Intel Xeon).", "melt and quench on the learned potential PET-MAD-S 1.6 (with VASP's single points, to correct its pressure), 2 runs (96 atoms): 4,314 to 6,016 s each on 4 vCPUs (AMD EPYC)."]}